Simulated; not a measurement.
{"formula": "AuIn2", "space_group": "Fm-3m", "property": "phonon-limited electrical resistivity", "method": {"name": "Harmonic phonons and their coupling to the electrons by linear response in PBEsol, with spin–orbit coupling, and then the Boltzmann equation, whose result our own script scales to the converged plasma energy", "program": "dft", "known_error": "In our tests on 16 heavy metals it gave 0.6 to 1.3 times the measured resistivities, and typically 0.85 times."}, "notes": ["The mesh of phonons stands for a supercell 14 Å wide. The electrons' smearing of 0.4 eV, with which the phonons were calculated, can hide a weak charge-density wave. For the sums over the Fermi surface, the phonons and their coupling were interpolated onto a much denser mesh.", "The wire is a square one along an edge of the cubic cell, whose walls scatter every electron diffusely. Wires in other directions may differ: in our two tests on cubic metals, they gave up to 7% more in NiAl, and about twice as much in ReO₃.", "In our tests on 19 superconductors, which were without spin–orbit coupling, λ in PBEsol missed the value inferred from experiment by a factor of 1.4 on average.", "It's in PBEsol since we don't run r²SCAN's linear response with spin–orbit coupling."], "caution": "Some of these results are doubtful; see the notes after them.", "structure": {"cell": {"a": 6.571}, "sites": [["Au", "4a", 0, 0, 0], ["In", "8c", 0.25, 0.25, 0.25]], "relaxed_in": "r²SCAN", "starting_structure": "a measured one from the Crystallography Open Database"}, "values": {"resistivity_300K_microohm_cm": 8.6, "resistivity_rise_300K_percent_per_K": 0.34, "resistivity_77K_microohm_cm": 1.8, "resistivity_of_8nm_wire_along_best_of_three_axes_300K_microohm_cm": 21, "current_weighted_mean_free_path_300K_nm": 14, "drude_lifetime_300K_fs": 11, "electronic_thermal_conductivity_by_wiedemann_franz_300K_W_per_m_K": 85, "plasma_energy_eV": 7.1, "root_mean_square_fermi_speed_1e6_m_per_s": 1.12, "states_of_both_spins_at_fermi_level_per_eV_per_atom": 0.35, "electron_phonon_coupling_lambda": 0.39, "transport_electron_phonon_coupling": 0.36, "phonon_energy_below_which_half_of_the_transport_coupling_lies_meV": 9.4, "phonon_energy_below_which_half_of_the_resistivity_at_77K_lies_meV": 7.7}, "measured": ["The measured resistivity is 8 μΩ cm, at 295 K (quoted by Longo, thesis, 1968).", "A measured resistivity includes scattering by defects, and in a magnet by spins.", "Measured: resistivity 6.3 μΩ cm (273 K)."], "ground_state": {"method": "r²SCAN", "program": "dft", "energy_above_hull_meV_per_atom": 0, "magnetic_order": "none"}, "notes_on_the_results": {"notes": ["The values aren't for the structure given, but for the one to which it relaxes again in PBEsol without spin–orbit coupling, where its volume is 1.4% smaller.", "In μΩ cm, the resistivity is 1207 times the transport coupling, λ_tr, over the square of the plasma energy in eV, times 0.99 for how fully 300 K excites the phonons, and times 0.99 for the rest: the current favours the states that scatter least, and the bands change within kT of the Fermi level. The rise with temperature and the value at 77 K are by Ziman's formula, which at 77 K lay 10 to 80% above the full Boltzmann equation in our tests.", "The mean free path isn't scaled to the converged plasma energy, and its convergence with the mesh for the Fermi surface wasn't checked. With an eighth of the points on the mesh for the Fermi surface, the resistivity comes out within 1%, and the wire's differs by under 1%. The full mesh's density of states is within 3% of the converged one. The phonons' own mesh wasn't refined. The phonons were calculated directly at none of the wavevectors that would double the primitive cell, so an instability there could be missed."]}, "run_times": {"this_property": ["PBEsol single point (3 atoms, 5×5×5 k-mesh): 3 s on 4 vCPUs (Intel Xeon).", "PBEsol relaxation, 2 runs (3 atoms, 4 steps): 5 s (8×8×8 k-mesh) and 8 s (15×15×15 k-mesh) on 4 vCPUs (Intel Xeon).", "PBEsol+SOC DFPT electron–phonon coupling with its ground state, Boltzmann resistivity and Eliashberg equations (3 atoms, 9×9×9 k-mesh, 3×3×3 q-mesh, 26×26×26 fine k- and q-mesh): 22 min on 60 vCPUs (Intel Xeon).", "Together these used 22 vCPU-hours."]}}